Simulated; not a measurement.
{"formula": "Pb5MnS6", "space_group": "C2/m", "property": "Bader charges", "method": {"name": "r²SCAN+rVV10, with Bader's analysis of the density", "program": "our DFT code", "known_error": "In our tests on over 100 crystals, our DFT code's and VASP's mean charges of an element differed by 0.01 e in the median, and by about 0.3 e at most, in perchlorates, where our DFT code's match a calculation with all the electrons."}, "notes": ["A Bader charge is not an oxidation state: in a salt it's usually smaller, and in an alloy it also counts how the atoms share the space.", "Our own script averages the atoms' charges, and gives any maximum of the density on a bond between two like atoms of a non-metal or metalloid to those atoms.", "The values leave out spin–orbit coupling.", "The remaining notes are on the crystal's structure and ground state.", "Without spin–orbit coupling, the gap in r²SCAN+rVV10 of a compound of Pb, Bi or Po can be far wider than the real one, as it is in PbTe and Bi₂Te₃.", "With spin–orbit coupling a gap in r²SCAN+rVV10 is usually too narrow, so it needn't be nearer the real one than the gap without.", "r²SCAN+rVV10 can choose the wrong magnetic order, or give one to a crystal that really has none."], "structure": {"cell": {"a": 7.169, "b": 12.27, "c": 7.14, "beta": 109.36}, "sites": [["Pb", "2a", 0, 0, 0], ["Pb", "4g", 0, 0.3345, 0], ["Pb", "4h", 0, 0.1689, 0.5], ["Mn", "2d", 0, 0.5, 0.5], ["S", "4i", 0.2722, 0, 0.7482], ["S", "8j", 0.2253, 0.3491, 0.7259]], "relaxed_in": "r²SCAN+rVV10", "starting_structure": "a calculated one from the Alexandria database"}, "values": {"mean_charges_e": {"Pb": 1.04, "Mn": 1.28, "S": -1.08}, "mean_basin_volumes_Å3": {"Pb": 24.2, "Mn": 12.7, "S": 27.1}}, "ground_state": {"method": "r²SCAN+rVV10", "program": "our DFT code", "energy_above_hull_meV_per_atom": 35, "magnetic_order": "antiferromagnetic"}, "run_times": {"this_property": ["Our DFT code, r²SCAN+rVV10 single point with Bader charges (24 atoms, 81 k-points, spin-polarised): 47 s on 16 vCPUs (Intel Xeon)."]}}